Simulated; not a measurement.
{"formula": "CsRbSnCl4", "space_group": "I4mm", "property": "Bader charges", "method": {"name": "r²SCAN+rVV10, with Bader's analysis of the density", "program": "our DFT code", "known_error": "In our tests on over 100 crystals, our DFT code's and VASP's mean charges of an element differed by 0.01 e in the median, and by about 0.3 e at most, in perchlorates, where our DFT code's match a calculation with all the electrons."}, "notes": ["Sites are numbered by element in the order of the structure's list, and are given only where an element's atoms differ by 0.05 e or more.", "A Bader charge is not an oxidation state: in a salt it's usually smaller, and in an alloy it also counts how the atoms share the space.", "Our own script averages the atoms' charges, and gives any maximum of the density on a bond between two like atoms of a non-metal or metalloid to those atoms.", "The values leave out spin–orbit coupling.", "The remaining notes are on the crystal's structure and ground state.", "The gap of a halide in r²SCAN+rVV10 is typically 25 to 35% too narrow, by our tests.", "With spin–orbit coupling a gap in r²SCAN+rVV10 is usually too narrow, so it needn't be nearer the real one than the gap without."], "structure": {"cell": {"a": 5.468, "c": 16.849}, "sites": [["Cs", "2a", 0, 0, 0], ["Rb", "2a", 0, 0, 0.2783], ["Sn", "2a", 0, 0, 0.641], ["Cl", "2a", 0, 0, 0.4679], ["Cl", "2a", 0, 0, 0.8014], ["Cl", "4b", 0, 0.5, 0.1481]], "relaxed_in": "r²SCAN+rVV10", "starting_structure": "a calculated one from the Alexandria database"}, "values": {"mean_charges_e": {"Cs": 0.88, "Rb": 0.89, "Sn": 1.32, "Cl": -0.77}, "charges_of_unlike_sites_e": {"Cl1": -0.82, "Cl2": -0.78, "Cl3": -0.75}, "mean_basin_volumes_Å3": {"Cs": 40.8, "Rb": 30.8, "Sn": 20.6, "Cl": 36.3}}, "ground_state": {"method": "r²SCAN+rVV10", "program": "our DFT code", "energy_above_hull_meV_per_atom": 55, "magnetic_order": "none"}, "notes_on_the_results": {"notes": ["The basins leave out 6% of the cell, where the density is under 0.001 electrons per bohr³."]}, "run_times": {"this_property": ["Our DFT code, r²SCAN+rVV10 single point with Bader charges (7 atoms, 147 k-points): 23 s on 4 vCPUs (Intel Xeon)."]}}